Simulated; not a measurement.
{"material": "amorphous SiO₂/largely crystalline HfO₂ with an oxide layer of 50% Ho and 50% Tl", "family": "dipole layers between amorphous silica and largely crystalline hafnia", "design": {"dopant": "Ho", "codopant": "Tl", "share": 50}, "added_cations_1e14_per_cm2": {"Ho": 3.63, "Tl": 3.63}, "method": "Learned potentials made this structure. NEP89 quenched the two films, and PET-MAD relaxed them, and then, with every mass set to 25 u, melted the middle of the stack at 5000 K, held it at 3200 K for 4.5 ps, cooled it to 1400 K in 9 ps and then to 100 K, and relaxed it. r²SCAN in our DFT code at 500 eV (PAW, Γ point, dipole correction) then relaxed it for up to 12 steps, towards 0.12 eV/Å. Atoms tagged 0 stayed where the potentials put them, and those tagged 2 moved as one body. The undoped stacks' and crystalline oxides' values were calculated beforehand in our DFT code, with the same PAW files. A threshold shift is the vacuum step of a blank, which is the same stack with a layer of HfO₂, less this stack's. The learned potential is poor for open 4f shells, so it melted Y in place of Ho, and only the DFT relaxation tells the two apart. There Ho is trivalent, with its 4f electrons held in the core, so their levels are left out of the gap.", "check_against_measurements": "This method missed its check: for six elements, differences between mean shifts were 0.32 V off, where 0.25 was allowed and predicting no change gives 0.44. That supports a large change's direction, and not its size. The other quantities are unchecked. No measured shift was compared for Ho. No measured shift was compared for Tl.", "limits": "There is no silicon channel, gate metal or fixed charge, and the layer was put at the interface by hand. The potentials have no explicit long-range electrostatics. PET-MAD's energies favour large dipoles more than r²SCAN's do, so it probably exaggerates differences between layers. The slab's free faces can set its gap. The melt's height is fixed by an assumed volume for each oxide, which the added thickness mostly repeats.", "note": "This is one small glass. Its step scatters from glass to glass by 0.6 to 1.2 V, depending on the layer, so only the mean of many is a prediction. A state's shares are as our DFT code divides it among the atoms, and another division would give other shares.", "caution": "Some of these results are doubtful; see the notes after them.", "zero_of_the_shifts": "The blank only adds HfO₂ to HfO₂, which should shift nothing, yet its vacuum step lies 0.26 ± 0.05 V from that of the stack with no layer, for an unknown cause. So the zero of these shifts is unsure by about that much, and those from the blank were mostly more negative than the measured ones.", "threshold_shift_of_all_cells_V": {"mean": -0.807, "standard_error": 0.076, "cells": 126, "mean_from_the_stack_with_no_layer": -0.536}, "r2SCAN": {"vacuum_step_hafnia_less_silica_eV": -1.449, "slab_gap_eV": 3.506, "highest_filled_state_shares": {"O": 0.69, "Si": 0.03, "Hf": 0.01, "Tl": 0.27, "Ho": 0.0}, "lowest_empty_state_shares": {"O": 0.29, "Si": 0.01, "Hf": 0.04, "Tl": 0.66, "Ho": 0.01}, "threshold_shift_V": 0.902, "largest_force_left_eV_per_angstrom": 0.278, "dopants": {"Ho": {"effective_coordination_number": 5.35, "oxygen_bond_angstrom": 2.242, "share_of_its_oxygens_on_Si": 0.5, "share_of_its_oxygens_on_Hf": 0.5}, "Tl": {"effective_coordination_number": 2.95, "oxygen_bond_angstrom": 2.567, "share_of_its_oxygens_on_Si": 0.86, "share_of_its_oxygens_on_Hf": 0.14}}, "Si_O_Si_bridges": 42, "oxygens_on_one_Si": 12, "O_O_bonds": 0}, "structure_from_the_learned_potentials": {"cell_angstrom": [10.5, 10.5, 29.0], "elements": "O O Si Si O O O O O Si O O O Si Si Si O O Si O Si O O Si O Si O Si O O O O O O O Si Si O Si O Si Si Si O O O Si Si O Si O O O O Si O O Si O O O O O O Si O O O O O Si O Hf O O O O Hf Hf Hf O O O O O Hf O Hf O Hf O O O O Hf Hf O O Hf O O O Hf Hf Hf O O O O Hf O O Hf O O Hf Hf O O O O O O O O Hf O Hf O O O O Hf O O O Hf Hf O Hf O O Hf O O O O O O Tl Tl Ho Ho O Tl Tl O Ho Ho O", "tags": "0101110001010011111010110011101101100000001000010100000110111011010100112212122211112121211122221212111212221122211211221221111211121221222112121111111111111111", "positions_angstrom": [[4.548, 9.423, 6.264], [9.844, 3.478, 9.317], [1.286, 8.733, 8.873], [0.368, 2.317, 9.791], [3.909, 1.015, 13.51], [3.738, 0.543, 10.72], [8.358, 1.677, 8.434], [8.595, 7.397, 7.727], [8.01, 4.345, 7.539], [3.795, 6.083, 10.117], [7.079, 8.586, 5.774], [10.128, 1.141, 10.661], [4.397, 6.359, 8.651], [4.321, 5.8, 7.154], [4.96, 5.363, 15.093], [3.165, 0.25, 12.263], [8.878, 8.47, 10.227], [7.366, 5.717, 12.136], [8.927, 5.602, 11.613], [0.946, 1.65, 8.416], [9.352, 7.26, 9.193], [2.76, 8.645, 8.185], [5.926, 1.394, 9.673], [4.444, 0.246, 14.888], [8.089, 6.135, 5.548], [7.242, 4.876, 6.194], [7.693, 8.742, 12.718], [4.324, 1.792, 9.815], [5.993, 6.404, 15.763], [6.336, 0.711, 5.292], [3.198, 7.302, 10.917], [2.674, 4.949, 9.849], [6.229, 2.314, 7.331], [5.235, 7.127, 12.992], [2.627, 4.697, 12.471], [0.662, 1.818, 6.805], [0.393, 9.435, 6.198], [3.767, 2.085, 8.266], [6.037, 2.273, 5.734], [2.039, 2.406, 6.229], [8.977, 3.139, 8.003], [6.831, 1.205, 8.332], [0.522, 10.469, 11.362], [0.237, 0.528, 5.899], [6.647, 10.227, 7.711], [4.456, 2.57, 5.593], [3.451, 2.866, 6.848], [9.006, 8.424, 11.886], [1.895, 8.942, 5.756], [2.69, 3.907, 11.077], [9.952, 2.892, 6.72], [6.951, 3.549, 5.222], [3.434, 4.455, 7.13], [9.718, 8.455, 5.605], [8.378, 7.651, 6.14], [4.066, 3.014, 10.829], [1.498, 2.872, 10.755], [3.227, 8.516, 6.611], [1.605, 0.711, 12.305], [9.518, 4.221, 12.081], [3.275, 9.219, 12.584], [3.613, 6.975, 6.284], [5.473, 4.713, 13.647], [5.081, 5.461, 10.956], [6.135, 9.835, 6.213], [8.92, 5.912, 9.981], [0.512, 7.299, 9.049], [9.645, 6.954, 12.258], [0.296, 9.447, 7.811], [5.799, 5.492, 6.588], [5.78, 5.724, 12.383], [1.279, 9.59, 10.232], [1.537, 0.159, 22.248], [5.372, 8.913, 21.769], [1.188, 7.201, 20.175], [0.169, 0.163, 23.721], [8.923, 5.67, 18.694], [9.374, 1.908, 23.349], [1.537, 7.159, 22.247], [9.374, 8.907, 23.351], [3.484, 6.056, 15.024], [0.482, 7.312, 17.873], [4.102, 0.314, 19.533], [6.903, 1.8, 18.217], [5.417, 7.162, 23.727], [7.517, 7.124, 17.805], [8.229, 0.158, 23.777], [0.375, 5.625, 19.167], [2.649, 1.909, 21.965], [5.272, 5.3, 19.69], [1.37, 3.772, 20.034], [3.348, 0.409, 16.092], [0.17, 7.162, 23.722], [8.229, 3.659, 23.776], [4.122, 8.907, 23.352], [6.786, 7.159, 22.253], [6.421, 8.919, 17.976], [0.122, 5.415, 21.764], [2.768, 0.093, 17.944], [7.897, 1.909, 21.965], [3.573, 8.644, 18.297], [6.501, 5.337, 18.117], [5.884, 2.583, 16.465], [1.537, 3.659, 22.248], [5.144, 9.0, 19.569], [8.228, 7.158, 23.778], [5.418, 0.161, 23.726], [7.898, 5.41, 21.964], [4.65, 4.024, 15.961], [5.37, 1.886, 19.669], [7.9, 8.908, 21.965], [5.418, 3.661, 23.727], [4.121, 5.408, 23.353], [1.464, 4.936, 17.631], [9.489, 0.324, 19.539], [4.122, 1.908, 23.354], [7.944, 10.37, 18.361], [4.403, 2.349, 17.881], [0.123, 8.913, 21.765], [5.371, 5.414, 21.77], [6.118, 7.183, 20.01], [0.169, 3.66, 23.72], [2.977, 3.66, 23.776], [1.788, 1.921, 18.193], [9.678, 3.0, 18.621], [0.374, 1.809, 19.658], [4.133, 3.558, 20.055], [6.786, 0.158, 22.254], [6.552, 0.071, 20.106], [6.705, 3.652, 20.085], [3.747, 5.61, 18.498], [2.977, 0.158, 23.776], [7.945, 3.852, 18.396], [0.122, 1.914, 21.763], [2.65, 8.909, 21.961], [1.456, 0.049, 20.118], [9.373, 5.409, 23.35], [6.786, 3.659, 22.253], [5.371, 1.914, 21.769], [2.847, 3.69, 18.484], [0.968, 9.768, 17.704], [2.976, 7.159, 23.775], [0.236, 8.921, 19.458], [2.649, 5.409, 21.963], [10.117, 9.547, 12.317], [4.897, 9.229, 14.823], [8.327, 7.586, 16.097], [8.814, 8.472, 18.817], [8.809, 10.458, 16.616], [2.201, 3.458, 14.426], [5.37, 8.782, 10.759], [2.848, 7.245, 13.188], [10.276, 8.619, 16.166], [1.497, 7.837, 15.164], [8.037, 2.482, 12.314], [9.714, 2.038, 15.773], [7.662, 3.501, 16.448], [6.622, 8.097, 14.492], [2.573, 6.958, 16.911], [5.792, 1.122, 15.236]]}, "structure_after_r2SCAN": {"cell_angstrom": [10.5, 10.5, 29.0], "elements": "O O Si Si O O O O O Si O O O Si Si Si O O Si O Si O O Si O Si O Si O O O O O O O Si Si O Si O Si Si Si O O O Si Si O Si O O O O Si O O Si O O O O O O Si O O O O O Si O Hf O O O O Hf Hf Hf O O O O O Hf O Hf O Hf O O O O Hf Hf O O Hf O O O Hf Hf Hf O O O O Hf O O Hf O O Hf Hf O O O O O O O O Hf O Hf O O O O Hf O O O Hf Hf O Hf O O Hf O O O O O O Tl Tl Ho Ho O Tl Tl O Ho Ho O", "tags": "0101110001010011111010110011101101100000001000010100000110111011010100112212122211112121211122221212111212221122211211221221111211121221222112121111111111111111", "positions_angstrom": [[4.548, 9.423, 6.264], [9.838, 3.463, 9.325], [1.286, 8.733, 8.873], [0.367, 2.304, 9.789], [4.106, 0.766, 13.255], [3.684, 0.422, 10.535], [8.358, 1.677, 8.434], [8.595, 7.397, 7.727], [8.01, 4.345, 7.539], [3.908, 5.929, 10.111], [7.079, 8.586, 5.774], [10.118, 1.126, 10.652], [4.397, 6.359, 8.651], [4.321, 5.8, 7.154], [5.169, 5.014, 14.983], [3.158, 0.13, 12.084], [8.875, 8.464, 10.201], [7.531, 5.382, 12.017], [9.103, 5.552, 11.564], [0.946, 1.65, 8.416], [9.366, 7.261, 9.173], [2.76, 8.645, 8.185], [5.933, 1.376, 9.672], [4.479, -0.195, 14.555], [8.089, 6.135, 5.548], [7.242, 4.876, 6.194], [7.651, 8.743, 12.644], [4.323, 1.727, 9.78], [6.199, 6.113, 15.603], [6.336, 0.711, 5.292], [3.372, 7.137, 10.95], [2.771, 4.824, 9.82], [6.229, 2.314, 7.331], [5.506, 6.88, 12.89], [2.724, 4.639, 12.445], [0.662, 1.818, 6.805], [0.393, 9.435, 6.198], [3.767, 2.085, 8.266], [6.037, 2.273, 5.734], [2.039, 2.406, 6.229], [8.977, 3.139, 8.003], [6.831, 1.205, 8.332], [0.514, 10.458, 11.352], [0.237, 0.528, 5.899], [6.647, 10.227, 7.711], [4.456, 2.57, 5.593], [3.451, 2.866, 6.848], [8.984, 8.423, 11.851], [1.895, 8.942, 5.756], [2.727, 3.818, 11.075], [9.952, 2.892, 6.72], [6.951, 3.549, 5.222], [3.434, 4.455, 7.13], [9.718, 8.455, 5.605], [8.378, 7.651, 6.14], [4.062, 2.868, 10.88], [1.499, 2.834, 10.755], [3.227, 8.516, 6.611], [1.631, 0.697, 12.264], [9.825, 4.238, 12.04], [3.115, 9.103, 12.388], [3.613, 6.975, 6.284], [5.66, 4.421, 13.509], [5.224, 5.245, 10.85], [6.135, 9.835, 6.213], [9.005, 5.895, 9.95], [0.512, 7.299, 9.049], [9.615, 6.966, 12.253], [0.296, 9.447, 7.811], [5.799, 5.492, 6.588], [5.955, 5.468, 12.27], [1.258, 9.573, 10.232], [1.935, -0.321, 21.716], [5.77, 8.433, 21.236], [1.523, 6.682, 19.643], [0.567, -0.317, 23.188], [9.134, 5.254, 18.075], [9.772, 1.429, 22.816], [1.934, 6.679, 21.714], [9.772, 8.427, 22.818], [3.717, 5.707, 14.931], [0.634, 6.798, 17.443], [4.447, -0.171, 19.154], [7.217, 1.34, 17.674], [5.815, 6.682, 23.195], [7.719, 6.609, 17.298], [8.627, -0.321, 23.244], [0.58, 5.035, 18.693], [3.047, 1.429, 21.432], [5.598, 4.82, 19.186], [1.842, 3.3, 19.558], [3.401, 0.048, 15.721], [0.568, 6.682, 23.189], [8.627, 3.18, 23.243], [4.52, 8.428, 22.82], [7.184, 6.679, 21.721], [6.69, 8.518, 17.378], [0.52, 4.935, 21.231], [3.028, -0.336, 17.62], [8.295, 1.429, 21.432], [3.896, 8.218, 17.872], [6.769, 4.732, 17.598], [6.14, 2.063, 15.974], [1.935, 3.179, 21.715], [5.508, 8.547, 19.05], [8.626, 6.678, 23.245], [5.816, -0.319, 23.193], [8.296, 4.93, 21.432], [4.882, 3.613, 15.793], [5.721, 1.393, 19.157], [8.298, 8.428, 21.432], [5.816, 3.181, 23.195], [4.519, 4.928, 22.821], [1.765, 4.498, 17.188], [9.8, 0.012, 18.878], [4.52, 1.428, 22.822], [8.256, 9.916, 17.782], [4.692, 1.716, 17.398], [0.52, 8.433, 21.232], [5.769, 4.934, 21.237], [6.512, 6.712, 19.41], [0.567, 3.18, 23.187], [3.374, 3.18, 23.243], [2.048, 1.512, 17.686], [10.056, 2.952, 18.512], [0.685, 1.416, 19.151], [4.52, 3.075, 19.482], [7.184, -0.322, 21.721], [6.938, -0.403, 19.567], [7.086, 3.143, 19.576], [4.036, 5.214, 18.1], [3.375, -0.321, 23.243], [8.255, 3.371, 17.844], [0.52, 1.434, 21.23], [3.048, 8.429, 21.428], [1.774, -0.399, 19.584], [9.771, 4.929, 22.817], [7.183, 3.18, 21.721], [5.768, 1.434, 21.237], [3.214, 3.248, 17.924], [1.313, 9.174, 17.263], [3.374, 6.679, 23.242], [0.506, 8.384, 18.963], [3.047, 4.929, 21.43], [10.085, 9.556, 12.309], [4.714, 8.72, 14.466], [8.55, 7.147, 15.629], [9.078, 8.075, 18.305], [9.084, 9.97, 16.008], [1.974, 3.471, 14.304], [5.401, 8.68, 10.619], [3.197, 7.147, 13.191], [10.49, 8.123, 15.747], [1.75, 7.429, 14.865], [8.122, 2.612, 12.121], [9.755, 1.292, 14.678], [7.959, 2.914, 15.887], [6.72, 7.954, 14.41], [2.757, 6.619, 16.707], [5.979, 0.438, 14.935]]}, "notes_on_the_results": {"known_limit": "Where our DFT code holds a lanthanide's 4f shell in the core, it uses pslibrary's PAW files with an added f projector. That projector was set by agreement with VASP, so a repeat in VASP isn't wholly independent. "}, "run_times": ["melt and quench of 2 cells with the learned potential PET-MAD, 64 runs (160 atoms): 2,707 to 10,926 s each on 4 vCPUs (AMD EPYC, Intel Xeon).", "r²SCAN relaxation in our DFT code, 126 runs (160 atoms): 123 to 1,698 s each on 16 vCPUs (AMD EPYC, Intel Xeon).", "HSE06 single point in our DFT code, 4 runs (160 atoms): 469 to 783 s each on 16 vCPUs (AMD EPYC, Intel Xeon)."]}